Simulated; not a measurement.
{"formula": "RbKSbF5", "space_group": "Cmcm", "property": "spin–orbit splittings at the band edges", "method": {"name": "r²SCAN with spin–orbit coupling", "program": "dft", "known_error": "In our tests on 11 semiconductors with no atom heavier than tellurium, r²SCAN's split-off energies were typically 5% under the measured ones (in Carrier and Wei, arXiv:cond-mat/0403409), while its gaps are usually too narrow, and its spin splittings have had only one test against measurement (Sakano et al., arXiv:1205.3005)."}, "notes": ["The bands, and so the gap, were made self-consistent with spin–orbit coupling, with no atom moved.", "The crystal has an inversion, which with time reversal keeps every level twofold, so no band's spins are split.", "Coordinates of k are in the reciprocal axes of the conventional cell.", "The remaining notes are on the crystal's structure and ground state.", "The gap of a halide in r²SCAN+rVV10 is typically 25 to 35% too narrow, by our tests."], "caution": "The crystal's structure or ground state is in some doubt; see the notes after the results.", "values": {"r²SCAN_gap_without_the_coupling_eV": 5.29, "r²SCAN_gap_with_the_coupling_eV": 5.26, "valence_top_at": "near k = (0.33, 0, 0)", "conduction_bottom_at": "near k = (0, 1, 0.17)", "valence_spin_splitting_meV": 0, "valence_spin_splitting_coefficient_α_eV_Å": 0, "conduction_spin_splitting_meV": 0, "conduction_spin_splitting_coefficient_α_eV_Å": 0}, "structure": {"cell": {"a": 6.235, "b": 13.237, "c": 6.587}, "sites": [["Rb", "4c", 0, 0.2412, 0.25], ["K", "4c", 0, 0.5584, 0.25], ["Sb", "4c", 0, 0.9166, 0.25], ["F", "4c", 0, 0.768, 0.25], ["F", "16h", 0.2387, 0.1131, 0.5355]], "relaxed_in": "r²SCAN+rVV10", "starting_structure": "a calculated one, made by putting other elements into a structure from the Materials Project or the Crystallography Open Database and relaxing it with the learned potential PET-OMat"}, "ground_state": {"method": "r²SCAN+rVV10", "program": "dft", "energy_above_hull_meV_per_atom": 0, "magnetic_order": "none"}, "notes_on_the_results": {"notes": ["Without the coupling, neither edge is a threefold level that lies clear of the other bands, so no split-off energy is given.", "The remaining notes are on the crystal's structure and ground state.", "The crystal's strongest bonds, judged by their lengths, formed layers before its relaxation, and now form a three-dimensional network."]}, "run_times": {"this_property": ["r²SCAN single point, 2 runs (16 atoms): 11 s (36 k-points) and 37 s (144 k-points) on 4 vCPUs (Intel Xeon).", "r²SCAN single point with band energies (16 atoms, 36 k-points, bands at 65 k-points): 15 s on 16 vCPUs (Intel Xeon).", "r²SCAN single point with band energies (16 atoms, 36 k-points, bands at 15 k-points): 18 s on 4 vCPUs (Intel Xeon).", "r²SCAN+SOC single point with band energies (16 atoms, 36 k-points, with a search for the band edges over many further k-points): 19 s on 16 vCPUs (Intel Xeon).", "Together these used 13 vCPU-minutes."]}}